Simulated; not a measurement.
{"material": "amorphous Y₀.₉Al₀.₁O₁.₅ on Si", "family": "amorphous insulators on silicon, germanium and other cubic channels", "design": {"channel": "Si", "host": "Y", "guest": "Al", "share": 0.1, "nitrogen": 0}, "what": "one cell of amorphous Y₀.₉Al₀.₁O₁.₅", "formula": "Al4Y36O60", "method": "Quenched from the melt with the learned potential PET-MAD, which also gave the vibrations, and relaxed with its cell in r²SCAN (our DFT code). The gap with vibrations is from one snapshot, so its difference from the gap at rest is noisy. A gap is at Γ. It passes over one filled level for every 20 anions, and up to as many empty ones that are spread over fewer than ten atoms. The optical permittivity is from r²SCAN in VASP.", "check_against_measurements": {"summary": "This method failed its check, against internal photoemission from one group on 12 channels and photoemission from seven groups on silicon. Between channels, a change in the insulator's conduction edge over the channel's valence edge was 0.68 eV off (root mean square), where 0.5 was allowed and predicting no change gives 0.70. A change of insulator was 0.69 eV off for electrons, against 0.64, and 0.87 for holes, against 0.92. Without silica, both were about twice as far off as predicting no change. Against internal photoemission, the conduction edges of insulators other than silica lay 0.5 eV too low on silicon, on average, and 0.5 eV too high on germanium. Barriers for holes were 0.7 eV too high on average, and Al₂O₃'s and HfO₂'s on silicon 0.9 to 2.3 eV too high. Nine of the alloy channels weren't compared, SiGe among them. The channel's gap, which the barrier for electrons subtracts, is unchecked, as are the density, the permittivity and the bonds.", "properties": {}}, "caveats": ["By our own rule, a cell is partly crystallised if its cations' strongest Bragg peak is over half a perfect crystal's. Glassy ones have 0.15 to 0.4 of it, and some lie between.", "The hybrid's gaps of these glasses can miss those of real films by about 2 eV either way. Silica's is 9.9 eV against a measured 8.9 (Afanas'ev and Stesmans, 2000)."], "quench_ps": 13.8, "partly_crystallised": false, "density_g_cm3": 4.725, "optical_permittivity_zz": 3.615, "gap_ev": {"r2scan": 3.495, "hse06": 4.48, "dielectric_dependent_pbe0": 5.445, "dielectric_dependent_pbe0_with_vibrations": 5.487}, "cations": {"Al": {"anions_around": 4.0, "median_bond_angstrom": 1.769}, "Y": {"anions_around": 6.278, "median_bond_angstrom": 2.291}}, "largest_force_left_ev_angstrom": 0.038, "structure_from_learned_potential": {"lattice_angstrom": [[11.428, 0.0, 0.0], [0.0, 11.428, 0.0], [0.0, 0.0, 11.428]], "sites_fractional": [["Al", 0.0736, 0.727, 0.9725], ["Y", 0.4782, 0.7997, 0.4644], ["Al", 0.6957, 0.2655, 0.9456], ["Y", 0.4204, 0.5454, 0.6434], ["Y", 0.6477, 0.4228, 0.4712], ["O", 0.5451, 0.7296, 0.2956], ["O", 0.8466, 0.9076, 0.7958], ["Y", 0.4208, 0.5566, 0.298], ["O", 0.9759, 0.3907, 0.8338], ["O", 0.0093, 0.1344, 0.7802], ["O", 0.0903, 0.7646, 0.1241], ["O", 0.1581, 0.6048, 0.9246], ["O", 0.0693, 0.8967, 0.3304], ["Y", 0.2013, 0.2498, 0.2145], ["O", 0.4377, 0.1986, 0.2876], ["O", 0.0064, 0.1176, 0.5492], ["O", 0.0845, 0.6619, 0.3768], ["O", 0.3873, 0.8164, 0.6825], ["Y", 0.6718, 0.5492, 0.1434], ["O", 0.5911, 0.4478, 0.2815], ["Y", 0.1625, 0.1992, 0.647], ["O", 0.1786, 0.287, 0.8174], ["Al", 0.9255, 0.434, 0.4872], ["O", 0.8285, 0.9134, 0.0892], ["Y", 0.1461, 0.0223, 0.4484], ["O", 0.7753, 0.8045, 0.5588], ["Y", 0.8606, 0.1191, 0.4287], ["Y", 0.3922, 0.0185, 0.6776], ["O", 0.327, 0.0647, 0.8556], ["O", 0.0468, 0.8329, 0.585], ["O", 0.2771, 0.4131, 0.3056], ["O", 0.0472, 0.3963, 0.5847], ["O", 0.1993, 0.0109, 0.6398], ["Y", 0.9984, 0.9702, 0.1752], ["O", 0.8427, 0.2196, 0.0326], ["Y", 0.5761, 0.0945, 0.3639], ["Y", 0.7746, 0.7891, 0.9272], ["Y", 0.2225, 0.7698, 0.5808], ["O", 0.2136, 0.1985, 0.4294], ["O", 0.7577, 0.266, 0.8046], ["Y", 0.6028, 0.2282, 0.6854], ["O", 0.1091, 0.0748, 0.0542], ["O", 0.8343, 0.9431, 0.3449], ["O", 0.8227, 0.5423, 0.5278], ["O", 0.8565, 0.4854, 0.1396], ["Y", 0.1489, 0.4722, 0.7784], ["Y", 0.7333, 0.0797, 0.1227], ["Y", 0.9267, 0.7868, 0.4422], ["O", 0.3187, 0.663, 0.4231], ["O", 0.4009, 0.8099, 0.9452], ["Y", 0.3832, 0.2814, 0.4523], ["O", 0.5447, 0.2955, 0.8644], ["O", 0.2222, 0.5761, 0.6262], ["Y", 0.8691, 0.4948, 0.9395], ["O", 0.3112, 0.92, 0.1627], ["O", 0.3417, 0.6724, 0.1603], ["O", 0.7448, 0.5982, 0.8382], ["O", 1.0, 0.1436, 0.2786], ["O", 0.9289, 0.6742, 0.9787], ["Y", 0.471, 0.8262, 0.1298], ["Y", 0.9859, 0.6042, 0.2142], ["Y", 0.4949, 0.3073, 0.1387], ["O", 0.6252, 0.813, 0.7914], ["O", 0.7647, 0.1198, 0.6044], ["O", 0.4404, 0.4575, 0.4765], ["O", 0.4719, 0.632, 0.819], ["Y", 0.7021, 0.9496, 0.6692], ["Y", 0.9044, 0.3089, 0.2115], ["Y", 0.1701, 0.5058, 0.4432], ["Y", 0.0349, 0.2261, 0.9482], ["O", 0.6534, 0.7311, 0.0753], ["O", 0.6055, 0.1845, 0.045], ["O", 0.5418, 0.9725, 0.5089], ["O", 0.1101, 0.8508, 0.8866], ["O", 0.5529, 0.6591, 0.5627], ["O", 0.3258, 0.2696, 0.0667], ["O", 0.5619, 0.0583, 0.744], ["O", 0.8292, 0.315, 0.4844], ["O", 0.5738, 0.2478, 0.4895], ["Y", 0.2478, 0.9556, 0.9824], ["Y", 0.7236, 0.8231, 0.241], ["Al", 0.4765, 0.7835, 0.8096], ["Y", 0.7175, 0.6494, 0.6497], ["O", 0.2932, 0.8884, 0.4431], ["O", 0.0641, 0.3317, 0.1136], ["O", 0.7397, 0.1816, 0.2816], ["O", 0.3662, 0.2176, 0.6448], ["O", 0.594, 0.968, 0.2104], ["O", 0.4904, 0.499, 0.0613], ["Y", 0.0213, 0.9479, 0.7401], ["Y", 0.2226, 0.7854, 0.2775], ["O", 0.3446, 0.4544, 0.8236], ["Y", 0.3472, 0.6018, 0.9731], ["Y", 0.3572, 0.2552, 0.8749], ["Y", 0.5801, 0.4806, 0.8611], ["Y", 0.8944, 0.2497, 0.6808], ["O", 0.9957, 0.4438, 0.348], ["O", 0.6012, 0.4467, 0.6665], ["O", 0.8406, 0.6856, 0.2885], ["O", 0.6984, 0.4139, 0.9986]]}, "structure_after_r2scan": {"lattice_angstrom": [[11.813, -0.008, 0.182], [-0.008, 11.707, -0.046], [0.182, -0.046, 10.85]], "sites_fractional": [["Al", 0.0797, 0.7148, 0.9551], ["Y", 0.4535, 0.8005, 0.4731], ["Al", 0.7318, 0.2778, 0.9587], ["Y", 0.4158, 0.5502, 0.6392], ["Y", 0.6502, 0.4035, 0.4646], ["O", 0.5374, 0.7317, 0.2996], ["O", 0.8412, 0.9243, 0.8106], ["Y", 0.4266, 0.5559, 0.2948], ["O", 0.9826, 0.3858, 0.8384], ["O", 0.0015, 0.1456, 0.77], ["O", 0.0909, 0.7699, 0.1082], ["O", 0.158, 0.5873, 0.9415], ["O", 0.0633, 0.9053, 0.3232], ["Y", 0.2427, 0.2651, 0.2281], ["O", 0.4386, 0.2207, 0.2798], ["O", 0.0089, 0.1324, 0.5276], ["O", 0.0764, 0.6744, 0.373], ["O", 0.3858, 0.8254, 0.6909], ["Y", 0.692, 0.5593, 0.1556], ["O", 0.6021, 0.4495, 0.2772], ["Y", 0.1608, 0.1942, 0.6428], ["O", 0.1775, 0.2825, 0.8203], ["Al", 0.9259, 0.4369, 0.4744], ["O", 0.8236, 0.9032, 0.0948], ["Y", 0.1425, 0.0095, 0.4578], ["O", 0.7868, 0.7908, 0.5815], ["Y", 0.8516, 0.1104, 0.4223], ["Y", 0.3967, 0.0234, 0.6809], ["O", 0.3374, 0.0658, 0.8731], ["O", 0.0422, 0.8606, 0.5908], ["O", 0.2777, 0.4213, 0.3276], ["O", 0.0389, 0.4083, 0.5797], ["O", 0.1968, 0.0145, 0.6612], ["Y", 0.9945, 0.9495, 0.1486], ["O", 0.8593, 0.239, 0.0298], ["Y", 0.5543, 0.0924, 0.3535], ["Y", 0.7719, 0.7844, 0.9264], ["Y", 0.2054, 0.7851, 0.6348], ["O", 0.2295, 0.1815, 0.428], ["O", 0.7582, 0.3006, 0.8016], ["Y", 0.6096, 0.2252, 0.7005], ["O", 0.0796, 0.0244, 0.9819], ["O", 0.8167, 0.9311, 0.3761], ["O", 0.8098, 0.5219, 0.5227], ["O", 0.8726, 0.484, 0.1307], ["Y", 0.1493, 0.4668, 0.7831], ["Y", 0.7534, 0.0814, 0.1299], ["Y", 0.9279, 0.7961, 0.4498], ["O", 0.3183, 0.6538, 0.4276], ["O", 0.3999, 0.8014, 0.9455], ["Y", 0.388, 0.2863, 0.4655], ["O", 0.5315, 0.3049, 0.8752], ["O", 0.2105, 0.591, 0.6396], ["Y", 0.8682, 0.4962, 0.9262], ["O", 0.3092, 0.9169, 0.1617], ["O", 0.3373, 0.6737, 0.1642], ["O", 0.741, 0.5992, 0.8377], ["O", 0.9285, 0.1132, 0.2257], ["O", 0.9351, 0.6744, 0.9576], ["Y", 0.4727, 0.8242, 0.1303], ["Y", 0.9833, 0.6139, 0.2057], ["Y", 0.5191, 0.3172, 0.1154], ["O", 0.6242, 0.8143, 0.7954], ["O", 0.7683, 0.1274, 0.6148], ["O", 0.4567, 0.4547, 0.4731], ["O", 0.4754, 0.6281, 0.8186], ["Y", 0.7071, 0.9486, 0.6741], ["Y", 0.922, 0.3126, 0.218], ["Y", 0.1642, 0.5275, 0.4475], ["Y", 0.0409, 0.2195, 0.9498], ["O", 0.6542, 0.73, 0.0787], ["O", 0.6382, 0.1883, 0.0386], ["O", 0.5202, 0.9713, 0.5039], ["O", 0.1342, 0.8143, 0.844], ["O", 0.5407, 0.6744, 0.5724], ["O", 0.3438, 0.2951, 0.0654], ["O", 0.5645, 0.0567, 0.7441], ["O", 0.8497, 0.3107, 0.4416], ["O", 0.566, 0.2398, 0.5017], ["Y", 0.2542, 0.9356, 0.9706], ["Y", 0.7128, 0.8266, 0.2547], ["Al", 0.481, 0.777, 0.8062], ["Y", 0.7044, 0.6395, 0.6428], ["O", 0.2736, 0.8741, 0.4586], ["O", 0.0853, 0.2891, 0.134], ["O", 0.7121, 0.1679, 0.299], ["O", 0.3592, 0.2131, 0.6533], ["O", 0.5949, 0.9657, 0.2014], ["O", 0.4903, 0.5084, 0.0674], ["Y", 0.0171, 0.961, 0.7731], ["Y", 0.2172, 0.7834, 0.2808], ["O", 0.3367, 0.4556, 0.8128], ["Y", 0.3475, 0.5956, 0.9758], ["Y", 0.3536, 0.2593, 0.8687], ["Y", 0.5837, 0.4808, 0.8644], ["Y", 0.8989, 0.2589, 0.6718], ["O", 0.0045, 0.461, 0.3356], ["O", 0.5987, 0.4533, 0.662], ["O", 0.8326, 0.686, 0.2791], ["O", 0.6983, 0.4187, 0.0117]]}, "run_times": ["r²SCAN and HSE06 on the channel's crystal in our DFT code (8 atoms): 26 s on 16 vCPUs (Intel Xeon).", "melt, quench and vibrations of the glass with PET-MAD, 6 runs (100 atoms): 1,407 to 1,757 s each on 4 vCPUs (AMD EPYC).", "r²SCAN relaxation of the glass in our DFT code, 6 runs (100 atoms): 154 to 314 s each on 16 vCPUs (AMD EPYC).", "levels of the glass in our DFT code, once with HSE06 and twice with dielectric-dependent PBE0, 6 runs (100 atoms): 286 to 358 s each on 16 vCPUs (AMD EPYC, Intel Xeon).", "melt and quench of the insulator on the channel with PET-MAD, 10 runs (214 atoms): 982 to 1,627 s each on 16 vCPUs (AMD EPYC).", "r²SCAN relaxation of the stack in our DFT code, 10 runs (214 atoms): 129 to 300 s each on 16 vCPUs (AMD EPYC, Intel Xeon)."]}